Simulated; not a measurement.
{"material": "amorphous Si₅₈Al₃₂P₁₀ oxide", "nominal_atomic_percent": {"Al": 11.07, "O": 65.4, "P": 3.46, "Si": 20.07}, "how_its_cells_were_made": "The learned potential PET-MAD-S 1.6 cooled 6 melts of about 99 atoms (starting temperature 4000 to 4500 K) at 89 to 99 K/ps, with its pressure corrected to DFT's, to 45% of their starting temperature, and then to 300 K in a few ps. VASP, in r²SCAN+rVV10 without spin, then relaxed each glass's atoms and volume at 0 K. Springs kept the hot anions from pairing. So fast a quench leaves more disorder than a real glass has, and the composition may really crystallise or unmix.", "cell": "Number 5 of 6. One cell's values scatter about the glass's.", "atoms_in_the_cell": {"Al": 12, "O": 68, "P": 4, "Si": 20}, "structure": {"method": "A learned potential's quench, last relaxed in r²SCAN+rVV10 by our DFT code.", "cubic_cell_side_angstrom": 11.42, "positions_angstrom": {"Al": [[0.57, 8.78, 8.71], [6.4, 3.1, 2.23], [3.82, 5.56, 9.49], [9.39, 10.58, 9.18], [6.55, 8.28, 2.76], [2.1, 0.23, 3.54], [6.71, 7.04, 5.66], [10.84, 8.54, 11.17], [6.8, 10.39, 7.48], [10.07, 9.79, 4.93], [5.74, 4.5, 7.46], [2.36, 4.27, 7.13]], "O": [[10.95, 0.67, 1.9], [8.78, 5.06, 0.93], [11.01, 9.82, 0.88], [7.34, 3.0, 0.71], [0.77, 1.21, 7.19], [7.88, 6.77, 8.75], [4.46, 1.58, 5.84], [4.07, 1.54, 11.34], [0.82, 1.21, 4.13], [5.39, 1.67, 2.21], [7.45, 3.32, 3.58], [7.46, 0.84, 4.17], [6.92, 8.39, 6.84], [0.41, 3.03, 2.32], [1.35, 7.8, 7.53], [3.64, 3.93, 10.01], [1.84, 2.83, 0.13], [5.54, 10.14, 8.66], [6.7, 3.17, 7.8], [11.38, 10.66, 5.77], [5.95, 5.71, 6.33], [7.08, 6.7, 11.21], [4.54, 3.71, 4.27], [2.3, 3.43, 5.59], [8.43, 2.45, 5.99], [9.56, 3.04, 11.05], [1.22, 10.39, 2.66], [3.13, 7.26, 5.52], [8.09, 9.56, 8.58], [10.18, 10.17, 3.22], [2.83, 4.06, 2.24], [5.43, 4.52, 1.99], [1.05, 8.16, 10.38], [3.49, 8.72, 3.3], [8.47, 10.23, 5.52], [11.34, 1.79, 9.65], [9.75, 2.13, 3.79], [2.95, 5.83, 7.84], [2.69, 1.45, 2.21], [3.74, 6.11, 3.32], [5.36, 8.48, 1.53], [5.66, 7.59, 4.29], [3.6, 10.75, 7.11], [6.92, 9.81, 3.41], [2.82, 8.77, 0.76], [8.39, 6.76, 5.27], [9.67, 7.39, 0.22], [9.19, 0.44, 10.31], [2.47, 1.67, 9.25], [10.46, 8.1, 4.91], [4.08, 10.83, 1.68], [10.45, 9.22, 9.58], [7.86, 7.28, 2.23], [10.66, 5.81, 6.03], [3.41, 6.95, 10.37], [9.05, 2.45, 8.54], [5.6, 5.51, 9.1], [1.17, 3.65, 8.18], [3.4, 11.11, 4.51], [4.17, 3.79, 7.05], [3.1, 9.55, 9.64], [9.61, 7.86, 7.19], [4.02, 8.21, 7.7], [7.77, 4.49, 10.13], [5.88, 10.74, 5.75], [7.41, 0.59, 7.63], [0.95, 10.36, 8.08], [10.11, 11.32, 7.76]], "P": [[0.09, 11.23, 7.17], [8.34, 3.89, 0.03], [9.84, 6.99, 5.79], [11.2, 10.58, 2.18]], "Si": [[2.81, 7.33, 7.11], [8.15, 8.09, 7.87], [3.98, 7.44, 4.16], [3.87, 3.05, 5.58], [2.69, 8.33, 10.66], [4.19, 0.99, 1.45], [4.06, 9.72, 8.32], [7.02, 5.92, 9.81], [8.26, 2.24, 4.41], [3.97, 9.2, 1.81], [4.17, 4.61, 2.95], [8.36, 6.7, 0.84], [11.15, 1.81, 3.14], [1.89, 2.9, 1.72], [4.29, 11.39, 5.79], [7.22, 10.76, 4.63], [3.07, 2.52, 10.51], [7.86, 2.12, 7.48], [9.75, 1.88, 9.86], [1.06, 2.11, 8.57]]}}, "density": {"method": "The volume that VASP's r²SCAN+rVV10 gave after the learned potential's quench.", "known_error": "It was 4% from the measured density (root mean square) in 45 oxide glasses and dense films.", "g_per_cm3": 2.34}, "thermal_conductivity": {"method": "Calculated by the harmonic theory of Allen and Feldman, in r²SCAN+rVV10 without spin, by our plane-wave PAW DFT code. That relaxed the cell's atoms again at its volume, to 0.003 eV/Å, and found its force constants by perturbation theory, at 500 eV and Γ. They were interpolated to 4×4×4 wavevectors, with the long-ranged forces of the Born charges. A mode's diffusivity sums its couplings to the others by the heat flux, and we gave that sum's delta function a Gaussian's standard deviation of 1.4 meV, which is four spacings of the lower half of the modes. The modes have Bose–Einstein statistics, and the structure is frozen at every temperature. Anharmonicity, the long free paths of sound waves, any electrons' heat and a film's interfaces are left out.", "known_error": "It usually reads low, and it failed its check on films. For about 55 bulk oxide glasses at room temperature, it gave a median 0.8 of the measured value, and 0.65 to 1.1 for eight in ten. About a quarter of those were measured as diffusivities, which we multiplied by our own heat capacities. For 19 oxide and nitride films the median was 0.8 too, but that range was 0.5 to 1.6, and it predicted the changes between one laboratory's films no better than assuming none. In–Zn and In–Ga–Zn oxides read 0.45 to 0.75, and no oxide of Hf or Zr could be checked. Other temperatures are nearly unchecked, and the cold values can be much lower still, as Si₃N₄'s was at 100 K.", "at_300_k_w_per_m_k": 0.883, "along_x_y_and_z_at_300_k_w_per_m_k": [0.781, 1.01, 0.859], "by_temperature_w_per_m_k": {"100 K": 0.44, "150 K": 0.609, "200 K": 0.728, "250 K": 0.816, "300 K": 0.883, "400 K": 0.977, "500 K": 1.04, "600 K": 1.08}}, "dielectric_response": {"method": "Perturbation theory in r²SCAN+rVV10 by our DFT code, on a shifted 2×2×2 mesh, with the ions' part from the harmonic modes at Γ. One soft mode can dominate that part in a cell.", "known_error": "These weren't themselves checked against measurements. In 356 oxide cells both constants were a median 2% above those of a method in VASP, whose static constant erred by about 25% against measured oxides. That one was 1.6 to 1.8 times too high for five of nine films with much La or Zr, and only 0.4 to 0.6 of the four highest measured constants, those of Nb₂O₅, SrTa₂O₆, LaLuO₃ and a bismuth borate.", "electronic_dielectric_constant": 2.23, "static_dielectric_constant": 4.44, "mean_born_charges_e": {"Al": 2.68, "O": -1.61, "P": 3.4, "Si": 3.17}}, "run_times": ["r²SCAN+rVV10 relaxation, perturbation theory with a field and Allen–Feldman sums in our DFT code (104 atoms): 543 s on 16 vCPUs (AMD EPYC)."]}